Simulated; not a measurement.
{"formula": "GaMo4Se8", "space_group": "R3m", "property": "relaxed structure and formation energy", "method": {"name": "r²SCAN", "program": "dft", "known_error": "On compounds other than oxides and halides in our tests, it missed measured formation enthalpies by 0.06 eV per atom and volumes by 1.6% on average. Its competing phases and elements may have used any of our builds. Put on one zero, their energies agreed within 0.13 meV per atom in nine of ten, but about one magnetic run in fifty ended in another state."}, "notes": ["A learned potential took the relaxation's first steps, and DFT finished it. No distortion of lower symmetry was looked for, except any that an order of spins or orbitals brings, so the crystal may be unstable against one.", "The hull is built from a list of measured and predicted phases of these elements, in the same method. Most of those were relaxed by a learned potential and then loosely by DFT, which in a few left the potential's cell as it was.", "In our tests the cohesive energies of 22 transition metals missed by 0.4 eV per atom on average, and a compound carries its elements' errors in proportion.", "A label such as Mo1 counts that element's sites, in the structure's order.", "The formation energy is relative to α-Ga, bcc Mo and trigonal Se.", "r²SCAN can choose the wrong magnetic order, or give one to a crystal that really has none."], "caution": "Some of these results are doubtful; see the notes after them.", "values": {"formation_energy_eV_per_atom": -0.703, "energy_above_hull_meV_per_atom": 13, "cohesive_energy_eV_per_atom": 4.21, "band_gap_eV": 0.41, "gap_is_direct": false, "least_direct_gap_eV": 0.51, "density_g_per_cm3": 6.69, "volume_Å3_per_atom": 20.72, "magnetic_order": "ferromagnetic", "kind_of_order_is_decided_in_this_method": false, "net_moment_μB_per_formula_unit": 1.0, "dimensions_of_bonding": 3, "is_polar": true, "nearest_neighbours_Å": {"Ga–Se": 2.42, "Mo–Se": 2.45}, "neighbours": {"Ga": "4 Se at 2.42 Å [GaSe₄ tetrahedron]", "Mo1": "6 Se (3 at 2.47 and 3 at 2.79 Å) and 3 Mo at 2.81 Å [MoSe₆ octahedron, uneven bonds, angles 73 to 107°]", "Mo2": "6 Se at 2.45 to 2.77 Å and 3 Mo (1 at 2.81 and 2 at 2.95 Å) [MoSe₆ octahedron, uneven bonds, angles 73 to 108°]", "Se1 and Se4": "1 Ga at 2.42 Å and 3 Mo at 2.74 to 2.79 Å", "Se2 and Se3": "3 Mo at 2.45 to 2.47 Å"}, "lowest_mixture_of_other_formulas": [{"formula": "MoSe2", "space_group": "R3m", "share_of_atoms": 0.824, "formation_energy_eV_per_atom": -0.749, "structure_is_from": "the Materials Project"}, {"formula": "GaSe", "space_group": "P6_3/mmc", "share_of_atoms": 0.132, "formation_energy_eV_per_atom": -0.693, "structure_is_from": "the Materials Project"}, {"formula": "Mo3Ga", "space_group": "Pm-3n", "share_of_atoms": 0.044, "formation_energy_eV_per_atom": -0.187, "structure_is_from": "the Materials Project"}], "energy_above_that_mixture_meV_per_atom": 13}, "measured": ["Measured at an unlisted temperature: a = 7.215 Å and c = 17.447 Å (François et al., Zeitschrift für Kristallographie 200, 47, 1992; COD 8104192). The relaxed volume is 2.7% larger. In the measured cell, the relaxed fractional coordinates put every atom within 0.09 Å of its measured place.", "The measured magnetic order is ferromagnetic, with a cycloidal phase, down to 2 K, by magnetometry, on a polycrystal (Malta et al., Magnetochemistry, 2023).", "The measured Curie temperature is 27.5 K, in a field of 500 Oe, from the magnetisation, on a polycrystal (Malta et al., Magnetochemistry, 2023).", "A real order can be non-collinear, or repeat over a longer distance than any of the few arrangements that are calculated.", "Measured: volume 20.19 Å³/atom (40 K, diffraction).", "Measured: volume 20.19 Å³/atom (2 K, diffraction).", "Measured: volume 20.19 Å³/atom (35 K, diffraction)."], "structure": {"cell": {"a": 7.292, "c": 17.546}, "sites": [["Ga", "3a", 0, 0, 0], ["Mo", "3a", 0, 0, 0.4061], ["Mo", "9b", 0.1986, 0.8014, 0.2003], ["Se", "3a", 0, 0, 0.1377], ["Se", "3a", 0, 0, 0.6344], ["Se", "9b", 0.182, 0.818, 0.4577], ["Se", "9b", 0.1818, 0.8182, 0.957]], "relaxed_in": "r²SCAN", "before_relaxation": {"source": "a measured one from the Crystallography Open Database", "space_group": "R3m", "cell": {"a": 7.215, "c": 17.447}, "sites": [["Ga", "3a", 0, 0, 0], ["Mo", "3a", 0, 0, 0.4016], ["Mo", "9b", 0.1983, 0.8017, 0.2007], ["Se", "3a", 0, 0, 0.138], ["Se", "3a", 0, 0, 0.64], ["Se", "9b", 0.1833, 0.8167, 0.4567], ["Se", "9b", 0.183, 0.817, 0.959]]}}, "notes_on_the_results": {"notes": ["Through its 4 Se, Ga shares corners with 12 Mo. Through its 6 Se, each Mo shares edges with 6 Mo, and corners with 3 Ga.", "Another structure of this formula, a measured one (COD 4003989) in space group F-43m, is level with the crystal, and has nearly the same volume.", "The magnetic order is undecided, since the lowest states are too close to rank with confidence.", "The gap depends on the order: in r²SCAN and on the same k-points, another state, with opposed spins and no net moment, has a gap that is 0.09 eV wider.", "The band gap is indirect, from the zone-boundary point k = (0, 0.5, 1) to Γ. Both edges of the gap belong to the minority spin. The least direct gap within one spin lies at a point near k = (0.31, 0.33, 0.57). Here k is in the reciprocal axes of the conventional cell.", "In r²SCAN, a gap as narrow as this crystal's is often half the real one, or less."]}, "run_times": {"relaxation_and_ground_state": ["The learned potential PET-MAD, first guess at the structure, which DFT may not use (13 atoms): 16 s on 4 vCPUs (AMD EPYC).", "r²SCAN single point, 9 runs: from 10 s (13 atoms, 50 k-points, light settings) to 33 s (13 atoms, 50 k-points, spin-polarised) on 4 vCPUs (AMD EPYC), summing to 3.3 min.", "r²SCAN single point, 4 runs (spin-polarised): from 18 s (26 atoms, 32 k-points, light settings) to 21 s (13 atoms, 6×6×6 k-mesh) on 16 vCPUs (AMD EPYC), summing to 78 s.", "r²SCAN relaxation, 5 runs (spin-polarised): from 19 s (13 atoms, 5×5×5 k-mesh, 2 steps) to 84 s (26 atoms, 108 k-points, 2 steps) on 16 vCPUs (AMD EPYC), summing to 3.5 min.", "r²SCAN single point with band energies, 3 runs (13 atoms, 6×6×6 k-mesh, spin-polarised): from 20 s (bands at 19 k-points) to 34 s (bands at 61 k-points) on 16 vCPUs (AMD EPYC), summing to 79 s.", "Together these used 1.9 vCPU-hours."]}}